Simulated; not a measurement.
{"material": "amorphous SiO₂/largely crystalline HfO₂ with an oxide layer of 75% Pb and 25% Th", "family": "dipole layers between amorphous silica and largely crystalline hafnia", "design": {"dopant": "Pb", "codopant": "Th", "share": 25}, "added_cations_1e14_per_cm2": {"Pb": 5.44, "Th": 1.81}, "method": "Learned potentials made this structure. NEP89 quenched the two films, and PET-MAD relaxed them, and then, with every mass set to 25 u, melted the middle of the stack at 5000 K, held it at 3200 K for 4.5 ps, cooled it to 1400 K in 9 ps and then to 100 K, and relaxed it. r²SCAN at 500 eV (PAW, Γ point, dipole correction) then relaxed it for up to 12 steps, towards 0.12 eV/Å. Atoms tagged 0 stayed where the potentials put them, and those tagged 2 moved as one body. The undoped stacks' and crystalline oxides' values were calculated beforehand in the DFT code, with the same PAW files. A threshold shift is the vacuum step of a blank, which is the same stack with a layer of HfO₂, less this stack's.", "check_against_measurements": "This method missed its check: for six elements, differences between mean shifts were 0.32 V off, where 0.25 was allowed and predicting no change gives 0.44. That supports a large change's direction, and not its size. The other quantities are unchecked. No measured shift was compared for Pb. No measured shift was compared for Th.", "limits": "There is no silicon channel, gate metal or fixed charge, and the layer was put at the interface by hand. The potentials have no explicit long-range electrostatics. PET-MAD's energies favour large dipoles more than r²SCAN's do, so it probably exaggerates differences between layers. The slab's free faces can set its gap. The melt's height is fixed by an assumed volume for each oxide, which the added thickness mostly repeats.", "note": "This is one small glass. Its step scatters from glass to glass by 0.6 to 1.2 V, depending on the layer, so only the mean of many is a prediction. A state's shares are as the DFT code divides it among the atoms, and another division would give other shares.", "zero_of_the_shifts": "The blank only adds HfO₂ to HfO₂, which should shift nothing, yet its vacuum step lies 0.26 ± 0.05 V from that of the stack with no layer, for an unknown cause. So the zero of these shifts is unsure by about that much, and those from the blank were mostly more negative than the measured ones.", "threshold_shift_of_all_cells_V": {"mean": -0.705, "standard_error": 0.078, "cells": 128, "mean_from_the_stack_with_no_layer": -0.44}, "r2SCAN": {"vacuum_step_hafnia_less_silica_eV": -0.519, "slab_gap_eV": 3.4, "highest_filled_state_shares": {"Si": 0.0, "O": 0.95, "Hf": 0.05, "Pb": 0.0, "Th": 0.0}, "lowest_empty_state_shares": {"Si": 0.01, "O": 0.4, "Hf": 0.04, "Pb": 0.54, "Th": 0.01}, "threshold_shift_V": -0.642, "largest_force_left_eV_per_angstrom": 0.057, "dopants": {"Pb": {"effective_coordination_number": 3.64, "oxygen_bond_angstrom": 2.346, "share_of_its_oxygens_on_Si": 0.27, "share_of_its_oxygens_on_Hf": 0.67}, "Th": {"effective_coordination_number": 6.07, "oxygen_bond_angstrom": 2.324, "share_of_its_oxygens_on_Si": 0.09, "share_of_its_oxygens_on_Hf": 0.82}}, "Si_O_Si_bridges": 45, "oxygens_on_one_Si": 6, "O_O_bonds": 0}, "structure_from_the_learned_potentials": {"cell_angstrom": [10.5, 10.5, 30.0], "elements": "Si Si O O Si O Si O Si Si O O O O O O Si O O Si O O Si O O O O O Si O O O O Si O O Si Si O O Si O Si Si O O Si Si O O O O O O Si O O O O O O O Si O O Si O Si Si O O Si O O O O O O Hf O Hf O O O Hf O O O O O O O Hf O O Hf O O O Hf O Hf Hf Hf Hf O Hf O Hf Hf O Hf O O O O O Hf O O Hf Hf O O Hf Hf O O O O O O O O O Hf Hf O O O Hf O Hf Hf O Pb O Pb O Pb O O Th O O Th Pb O Pb Pb O O", "tags": "010100001110000111011110010011111110011000011100010101100011100111101110222111122111211111221222111121221221211221212112212121111211122211211112111111111111111111", "positions_angstrom": [[4.026, 0.804, 6.159], [7.567, 3.871, 11.751], [7.85, 9.579, 5.313], [4.223, 7.347, 8.382], [6.425, 9.243, 6.07], [7.815, 1.216, 8.526], [9.622, 6.257, 5.988], [5.628, 2.714, 8.806], [0.554, 5.8, 14.115], [2.589, 2.613, 10.841], [0.728, 5.423, 12.505], [0.784, 2.546, 5.468], [5.471, 4.987, 5.519], [0.204, 5.222, 5.287], [9.85, 6.064, 7.606], [2.183, 9.297, 8.92], [6.797, 1.92, 9.557], [3.199, 7.573, 10.712], [6.724, 6.075, 7.58], [5.64, 6.579, 8.751], [10.426, 4.733, 9.934], [3.226, 3.736, 9.882], [0.109, 4.311, 11.51], [9.876, 7.841, 5.641], [8.093, 5.905, 5.478], [7.242, 9.876, 12.31], [2.8, 4.302, 5.407], [1.184, 4.244, 7.48], [6.973, 6.951, 11.26], [6.071, 0.876, 10.534], [1.622, 6.525, 8.829], [2.159, 1.398, 9.841], [7.346, 5.418, 11.509], [4.608, 3.958, 9.079], [5.332, 5.255, 9.69], [3.598, 0.368, 7.692], [8.024, 10.09, 8.436], [2.729, 7.748, 9.136], [1.983, 5.924, 14.927], [4.524, 2.376, 6.002], [1.084, 0.961, 5.771], [5.212, 10.276, 5.686], [9.383, 9.387, 5.882], [8.573, 9.314, 11.53], [7.619, 2.988, 10.42], [1.526, 1.072, 13.454], [1.238, 4.073, 5.868], [2.177, 0.593, 8.481], [4.113, 4.438, 7.66], [5.523, 0.962, 13.185], [6.049, 7.687, 5.672], [4.601, 9.59, 11.611], [2.629, 0.649, 5.29], [8.399, 9.64, 9.94], [4.915, 2.454, 13.054], [6.734, 9.429, 7.672], [9.28, 9.691, 7.488], [1.032, 0.646, 7.358], [9.179, 3.773, 12.175], [1.203, 3.1, 11.518], [10.282, 7.196, 14.183], [10.432, 10.447, 5.189], [4.257, 4.004, 6.102], [6.298, 3.368, 12.709], [6.597, 7.424, 9.758], [4.184, 8.057, 11.904], [9.845, 9.892, 12.284], [0.467, 5.274, 8.5], [5.854, 0.046, 11.895], [8.331, 7.707, 11.702], [3.46, 7.818, 13.308], [6.55, 6.152, 5.985], [5.5, 9.812, 23.999], [7.966, 8.393, 22.656], [2.95, 9.936, 24.112], [0.672, 6.114, 17.872], [7.232, 8.131, 18.305], [0.128, 1.141, 22.044], [10.001, 4.518, 16.806], [10.473, 9.963, 24.155], [9.802, 1.389, 23.802], [10.449, 9.434, 15.806], [0.215, 8.215, 22.082], [8.65, 6.161, 16.77], [9.569, 4.726, 23.669], [4.863, 9.496, 17.949], [4.074, 2.798, 14.374], [9.129, 1.634, 18.934], [6.604, 3.139, 20.31], [0.23, 4.84, 21.945], [3.062, 6.593, 24.04], [7.99, 4.541, 22.485], [5.335, 1.524, 20.095], [0.565, 3.052, 23.948], [8.435, 6.419, 24.13], [6.722, 9.997, 22.429], [8.166, 0.296, 16.325], [8.397, 3.34, 16.704], [5.395, 5.086, 22.071], [3.049, 10.303, 17.716], [5.53, 1.337, 22.193], [5.743, 8.468, 19.527], [4.205, 8.275, 23.55], [1.895, 3.048, 22.423], [2.618, 2.723, 18.681], [2.718, 8.302, 22.136], [1.606, 9.999, 22.506], [1.285, 0.988, 18.275], [4.257, 1.089, 23.803], [0.191, 0.971, 19.934], [1.712, 6.492, 20.308], [9.627, 8.068, 23.707], [0.375, 6.478, 24.011], [5.395, 8.366, 21.817], [2.795, 4.84, 22.195], [9.988, 9.702, 18.805], [5.782, 1.779, 24.811], [7.708, 2.989, 18.602], [6.444, 10.259, 20.392], [8.652, 2.998, 24.511], [6.931, 6.367, 22.612], [0.44, 4.975, 19.733], [8.041, 0.909, 23.081], [6.623, 4.904, 18.181], [4.324, 4.976, 23.704], [8.082, 6.433, 18.807], [3.586, 0.842, 19.38], [3.928, 3.076, 20.271], [4.384, 7.045, 19.041], [3.481, 3.053, 23.873], [1.391, 9.903, 20.504], [9.09, 4.524, 19.064], [0.869, 3.676, 18.046], [5.553, 6.805, 23.986], [2.735, 1.184, 22.281], [1.688, 6.503, 22.442], [2.398, 1.644, 15.154], [9.676, 6.867, 19.898], [6.013, 4.332, 24.491], [2.05, 8.582, 18.108], [9.967, 0.412, 17.016], [6.82, 6.612, 20.444], [0.665, 8.228, 19.584], [6.842, 2.846, 23.571], [1.199, 2.897, 20.381], [9.862, 1.397, 13.617], [6.152, 1.744, 18.197], [6.014, 0.493, 16.349], [10.295, 4.576, 14.855], [8.67, 8.189, 15.354], [2.795, 10.283, 15.669], [5.613, 7.237, 12.107], [5.004, 5.008, 19.869], [0.47, 1.807, 15.843], [4.65, 6.21, 15.907], [2.895, 6.547, 17.235], [6.718, 5.036, 15.922], [3.829, 2.346, 11.835], [1.377, 9.105, 13.798], [3.948, 5.668, 13.844], [3.334, 1.917, 16.996], [3.343, 4.602, 18.241]]}, "structure_after_r2SCAN": {"cell_angstrom": [10.5, 10.5, 30.0], "elements": "Si Si O O Si O Si O Si Si O O O O O O Si O O Si O O Si O O O O O Si O O O O Si O O Si Si O O Si O Si Si O O Si Si O O O O O O Si O O O O O O O Si O O Si O Si Si O O Si O O O O O O Hf O Hf O O O Hf O O O O O O O Hf O O Hf O O O Hf O Hf Hf Hf Hf O Hf O Hf Hf O Hf O O O O O Hf O O Hf Hf O O Hf Hf O O O O O O O O O Hf Hf O O O Hf O Hf Hf O Pb O Pb O Pb O O Th O O Th Pb O Pb Pb O O", "tags": "010100001110000111011110010011111110011000011100010101100011100111101110222111122111211111221222111121221221211221212112212121111211122211211112111111111111111111", "positions_angstrom": [[4.026, 0.804, 6.159], [7.566, 3.861, 11.76], [7.85, 9.579, 5.313], [4.215, 7.339, 8.361], [6.425, 9.243, 6.07], [7.815, 1.216, 8.526], [9.622, 6.257, 5.988], [5.628, 2.714, 8.806], [0.482, 5.758, 14.104], [2.583, 2.597, 10.847], [0.756, 5.407, 12.497], [0.784, 2.546, 5.468], [5.471, 4.987, 5.519], [0.204, 5.222, 5.287], [9.85, 6.064, 7.606], [2.182, 9.298, 8.911], [6.806, 1.932, 9.558], [3.199, 7.561, 10.696], [6.724, 6.075, 7.58], [5.624, 6.569, 8.748], [10.438, 4.724, 9.93], [3.204, 3.713, 9.865], [0.112, 4.306, 11.508], [9.876, 7.841, 5.641], [8.093, 5.905, 5.478], [7.259, 9.87, 12.296], [2.8, 4.302, 5.407], [1.184, 4.244, 7.48], [6.942, 6.931, 11.258], [6.092, 0.889, 10.535], [1.617, 6.524, 8.819], [2.144, 1.385, 9.844], [7.3, 5.396, 11.512], [4.594, 3.947, 9.082], [5.314, 5.248, 9.684], [3.598, 0.368, 7.692], [8.024, 10.09, 8.436], [2.725, 7.746, 9.127], [1.883, 6.134, 14.882], [4.524, 2.376, 6.002], [1.084, 0.961, 5.771], [5.212, 10.276, 5.686], [9.383, 9.387, 5.882], [8.576, 9.276, 11.518], [7.634, 3.004, 10.408], [1.633, 0.899, 13.358], [1.238, 4.073, 5.868], [2.177, 0.593, 8.481], [4.113, 4.438, 7.66], [5.496, 0.92, 13.174], [6.049, 7.687, 5.672], [4.634, 9.577, 11.532], [2.629, 0.649, 5.29], [8.398, 9.626, 9.93], [4.91, 2.422, 13.052], [6.734, 9.429, 7.672], [9.28, 9.691, 7.488], [1.032, 0.646, 7.358], [9.18, 3.797, 12.171], [1.19, 3.075, 11.522], [10.001, 7.006, 14.12], [10.432, 10.447, 5.189], [4.257, 4.004, 6.102], [6.305, 3.321, 12.705], [6.57, 7.414, 9.755], [4.177, 8.07, 11.881], [9.871, 9.822, 12.25], [0.467, 5.274, 8.5], [5.869, 0.032, 11.876], [8.307, 7.678, 11.676], [3.455, 7.888, 13.291], [6.55, 6.152, 5.985], [5.485, 9.739, 23.971], [7.951, 8.32, 22.628], [2.935, 9.862, 24.084], [0.67, 5.933, 17.789], [7.206, 8.02, 18.25], [0.112, 1.092, 22.023], [9.983, 4.405, 16.772], [10.458, 9.89, 24.127], [9.787, 1.316, 23.774], [10.391, 9.136, 15.965], [0.188, 8.128, 22.026], [8.62, 6.037, 16.737], [9.554, 4.653, 23.642], [4.82, 9.368, 17.935], [4.06, 2.737, 14.371], [9.094, 1.536, 18.89], [6.587, 3.033, 20.25], [0.212, 4.765, 21.915], [3.046, 6.52, 24.012], [7.975, 4.468, 22.458], [5.318, 1.426, 20.058], [0.55, 2.979, 23.921], [8.42, 6.346, 24.102], [6.706, 9.924, 22.401], [8.161, 0.216, 16.313], [8.358, 3.244, 16.642], [5.395, 4.989, 22.05], [3.01, 10.184, 17.722], [5.514, 1.264, 22.166], [5.735, 8.356, 19.5], [4.19, 8.202, 23.523], [1.88, 2.975, 22.395], [2.584, 2.625, 18.636], [2.702, 8.229, 22.108], [1.591, 9.926, 22.478], [1.248, 0.873, 18.254], [4.242, 1.016, 23.775], [0.152, 0.914, 19.916], [1.674, 6.403, 20.274], [9.612, 7.995, 23.679], [0.36, 6.405, 23.983], [5.381, 8.279, 21.796], [2.78, 4.767, 22.168], [9.933, 9.619, 18.881], [5.767, 1.706, 24.783], [7.685, 2.876, 18.526], [6.408, 10.161, 20.362], [8.637, 2.925, 24.483], [6.916, 6.294, 22.585], [0.414, 4.875, 19.69], [8.025, 0.836, 23.053], [6.579, 4.81, 18.141], [4.309, 4.903, 23.677], [8.049, 6.317, 18.766], [3.566, 0.758, 19.334], [3.9, 2.969, 20.246], [4.361, 6.939, 19.046], [3.466, 2.98, 23.846], [1.38, 9.874, 20.5], [9.065, 4.417, 19.015], [0.813, 3.508, 18.0], [5.538, 6.732, 23.959], [2.72, 1.111, 22.254], [1.673, 6.43, 22.414], [2.428, 1.449, 15.106], [9.661, 6.755, 19.829], [5.998, 4.258, 24.463], [2.006, 8.491, 18.184], [9.951, 0.233, 17.016], [6.802, 6.523, 20.412], [0.618, 8.177, 19.669], [6.827, 2.773, 23.544], [1.186, 2.823, 20.352], [9.978, 1.349, 13.507], [6.115, 1.64, 18.143], [6.002, 0.331, 16.322], [10.454, 4.416, 14.843], [8.538, 8.052, 15.428], [2.783, 10.097, 15.665], [5.585, 7.221, 12.106], [4.974, 4.889, 19.852], [0.481, 1.529, 15.736], [4.566, 6.13, 15.862], [2.834, 6.495, 17.263], [6.616, 4.923, 15.882], [3.839, 2.343, 11.817], [1.305, 8.933, 13.868], [3.829, 5.692, 13.82], [3.286, 1.791, 16.949], [3.284, 4.517, 18.232]]}, "run_times": ["melt and quench of 2 cells with the learned potential PET-MAD, 64 runs (162 atoms): 2,107 to 6,017 s each on 4 vCPUs (AMD EPYC, Intel Xeon).", "r²SCAN relaxation, 128 runs (162 atoms): 150 to 1,161 s each on 16 vCPUs (AMD EPYC, Intel Xeon).", "HSE06 single point, 4 runs (162 atoms): 513 to 1,019 s each on 16 vCPUs (AMD EPYC, Intel Xeon)."]}